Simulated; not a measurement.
{"material": "amorphous SiO₂/largely crystalline HfO₂ with an oxide layer of 75% Zr and 25% Ti", "family": "dipole layers between amorphous silica and largely crystalline hafnia", "design": {"dopant": "Zr", "codopant": "Ti", "share": 25}, "added_cations_1e14_per_cm2": {"Ti": 1.81, "Zr": 5.44}, "method": "Learned potentials made this structure. NEP89 quenched the two films, and PET-MAD relaxed them, and then, with every mass set to 25 u, melted the middle of the stack at 5000 K, held it at 3200 K for 4.5 ps, cooled it to 1400 K in 9 ps and then to 100 K, and relaxed it. r²SCAN at 500 eV (PAW, Γ point, dipole correction) then relaxed it for up to 12 steps, towards 0.12 eV/Å. Atoms tagged 0 stayed where the potentials put them, and those tagged 2 moved as one body. The undoped stacks' and crystalline oxides' values were calculated beforehand in the DFT code, with the same PAW files. A threshold shift is the vacuum step of a blank, which is the same stack with a layer of HfO₂, less this stack's.", "check_against_measurements": "This method missed its check: for six elements, differences between mean shifts were 0.32 V off, where 0.25 was allowed and predicting no change gives 0.44. That supports a large change's direction, and not its size. The other quantities are unchecked. Measured with Ti alone, in other stacks: about +0.25 V for 1 nm of its oxide (Maeng et al., Applied Physics Letters 96, 082905, 2010). No measured shift was compared for Zr.", "limits": "There is no silicon channel, gate metal or fixed charge, and the layer was put at the interface by hand. The potentials have no explicit long-range electrostatics. PET-MAD's energies favour large dipoles more than r²SCAN's do, so it probably exaggerates differences between layers. The slab's free faces can set its gap. The melt's height is fixed by an assumed volume for each oxide, which the added thickness mostly repeats.", "note": "This is one small glass. Its step scatters from glass to glass by 0.6 to 1.2 V, depending on the layer, so only the mean of many is a prediction. A state's shares are as the DFT code divides it among the atoms, and another division would give other shares.", "zero_of_the_shifts": "The blank only adds HfO₂ to HfO₂, which should shift nothing, yet its vacuum step lies 0.26 ± 0.05 V from that of the stack with no layer, for an unknown cause. So the zero of these shifts is unsure by about that much, and those from the blank were mostly more negative than the measured ones. This layer's mean shift is negative from the blank and positive from the stack with no layer, so the calculation doesn't show which way it moves a threshold.", "threshold_shift_of_all_cells_V": {"mean": -0.047, "standard_error": 0.061, "cells": 127, "mean_from_the_stack_with_no_layer": 0.218}, "r2SCAN": {"vacuum_step_hafnia_less_silica_eV": -1.994, "slab_gap_eV": 3.642, "highest_filled_state_shares": {"O": 0.95, "Si": 0.03, "Hf": 0.0, "Zr": 0.01, "Ti": 0.0}, "lowest_empty_state_shares": {"O": 0.21, "Si": 0.0, "Hf": 0.01, "Zr": 0.08, "Ti": 0.7}, "threshold_shift_V": 0.567, "largest_force_left_eV_per_angstrom": 0.092, "dopants": {"Ti": {"effective_coordination_number": 4.05, "oxygen_bond_angstrom": 1.864, "share_of_its_oxygens_on_Si": 0.22, "share_of_its_oxygens_on_Hf": 0.56}, "Zr": {"effective_coordination_number": 5.25, "oxygen_bond_angstrom": 2.079, "share_of_its_oxygens_on_Si": 0.28, "share_of_its_oxygens_on_Hf": 0.56}}, "Si_O_Si_bridges": 43, "oxygens_on_one_Si": 10, "O_O_bonds": 0}, "structure_from_the_learned_potentials": {"cell_angstrom": [10.5, 10.5, 29.0], "elements": "O Si Si Si O O O Si O O O Si Si O Si O Si Si Si O Si O O Si O O O Si Si O O O O O Si O O Si O O Si O O O O Si O O Si O O O O Si O Si O O O Si Si O O Si O O O O O O O O O O O O O O O Hf O O O Hf O O O Hf O O Hf O Hf O O O O Hf O O O Hf O O Hf O O Hf Hf Hf O O O Hf O Hf O O O O O Hf Hf Hf Hf O O O Hf Hf O O Hf O O O Hf Hf Hf O Hf O O O O O Zr O O Zr O O O Zr O Ti O Zr Zr O O Ti O O O O O Zr", "tags": "001111000001101110010001101001100011101001111100110101001111100011011110122121111112121212212111211222211221211221212212121221111222122211212221111111111111111111111111", "positions_angstrom": [[3.377, 3.662, 5.944], [4.443, 4.417, 6.928], [7.383, 6.817, 8.976], [1.529, 2.181, 11.155], [1.873, 2.955, 14.873], [8.807, 4.525, 12.132], [4.053, 10.207, 8.392], [3.452, 9.07, 7.39], [10.32, 10.194, 5.757], [0.429, 7.787, 7.041], [9.6, 4.135, 7.255], [5.781, 8.741, 11.997], [4.988, 10.468, 9.721], [0.727, 4.237, 5.3], [5.003, 2.36, 11.753], [4.751, 9.421, 10.931], [0.633, 7.795, 11.381], [1.226, 7.245, 8.389], [0.24, 4.218, 8.374], [3.436, 5.763, 13.46], [5.361, 7.169, 6.872], [0.87, 9.965, 8.212], [9.397, 2.346, 5.267], [8.434, 6.116, 11.903], [0.756, 1.463, 9.922], [4.699, 8.564, 6.485], [6.337, 1.968, 12.521], [9.644, 3.925, 5.668], [10.428, 0.563, 8.887], [2.109, 7.406, 11.956], [9.129, 10.446, 9.652], [4.219, 6.012, 6.805], [7.773, 5.666, 7.9], [6.551, 6.678, 5.88], [0.511, 10.461, 12.903], [5.147, 3.767, 10.94], [9.929, 3.935, 9.718], [0.819, 9.331, 6.712], [4.68, 1.352, 10.494], [2.749, 7.837, 8.227], [1.814, 3.294, 6.147], [8.241, 8.192, 8.931], [1.626, 0.978, 12.25], [6.934, 9.473, 18.08], [7.641, 6.433, 13.282], [3.508, 6.534, 12.016], [6.019, 4.172, 6.535], [0.948, 5.666, 8.485], [7.811, 9.517, 9.789], [6.539, 10.358, 9.216], [9.992, 1.498, 7.634], [9.89, 6.84, 11.838], [1.41, 1.772, 5.736], [3.835, 4.148, 10.059], [2.364, 9.515, 6.261], [7.235, 5.285, 6.39], [6.06, 9.353, 13.482], [2.671, 3.067, 10.436], [0.657, 7.806, 9.781], [9.647, 3.456, 11.22], [3.335, 2.328, 14.417], [4.112, 3.984, 8.452], [5.928, 7.349, 8.4], [10.37, 1.303, 6.053], [7.58, 6.222, 10.497], [0.61, 3.306, 11.91], [1.483, 3.366, 7.745], [8.782, 2.158, 11.486], [7.268, 8.902, 11.237], [7.224, 3.908, 14.605], [3.438, 5.622, 10.646], [8.346, 4.826, 5.274], [8.736, 3.939, 19.502], [3.438, 5.293, 21.916], [10.437, 0.042, 21.913], [8.627, 1.409, 19.958], [6.937, 7.82, 21.726], [5.086, 10.22, 16.291], [3.531, 6.725, 17.931], [3.449, 8.024, 19.575], [5.17, 6.65, 19.998], [1.574, 1.438, 20.072], [4.956, 7.315, 12.129], [10.438, 3.819, 23.302], [1.739, 9.131, 19.937], [8.686, 2.525, 23.673], [3.456, 1.409, 18.266], [1.688, 1.156, 22.195], [7.018, 6.622, 18.148], [5.187, 7.778, 23.681], [3.438, 3.817, 23.298], [1.647, 3.916, 19.708], [5.189, 1.154, 22.196], [10.463, 6.576, 18.177], [1.786, 6.632, 20.01], [3.536, 4.232, 18.03], [3.436, 2.566, 21.712], [8.716, 10.5, 18.357], [5.291, 1.431, 20.047], [1.692, 4.965, 23.732], [3.438, 0.039, 21.91], [8.688, 6.411, 22.213], [1.687, 2.525, 23.666], [10.353, 1.411, 17.968], [5.244, 5.445, 18.262], [8.688, 10.222, 23.729], [10.438, 5.295, 21.92], [6.937, 2.779, 19.509], [10.437, 9.074, 23.308], [1.679, 0.112, 18.524], [3.347, 8.191, 15.224], [5.188, 2.524, 23.668], [10.43, 2.57, 21.714], [8.724, 5.495, 18.177], [5.188, 4.964, 23.731], [10.446, 7.995, 19.646], [10.429, 7.822, 21.727], [8.685, 7.779, 23.688], [8.756, 10.239, 16.236], [6.936, 2.568, 21.713], [5.449, 5.681, 15.994], [8.687, 1.158, 22.198], [6.328, 2.854, 16.023], [5.19, 6.406, 22.209], [6.939, 3.817, 23.301], [1.008, 9.917, 14.34], [5.149, 9.175, 19.831], [4.475, 2.914, 15.443], [5.134, 0.109, 18.384], [3.438, 9.073, 23.305], [6.94, 5.293, 21.918], [1.689, 10.22, 23.726], [10.44, 2.756, 19.504], [5.187, 10.22, 23.727], [1.685, 7.778, 23.68], [8.69, 4.966, 23.733], [6.949, 8.039, 19.621], [3.499, 2.874, 19.591], [6.938, 9.072, 23.307], [6.724, 1.557, 17.844], [1.688, 6.408, 22.21], [6.939, 0.04, 21.913], [3.436, 7.818, 21.724], [8.698, 6.636, 20.04], [7.226, 7.743, 15.548], [0.234, 9.284, 11.853], [3.576, 6.26, 15.365], [7.083, 1.294, 14.975], [9.636, 0.7, 13.493], [10.378, 0.676, 15.55], [6.86, 4.086, 17.697], [5.302, 3.975, 19.76], [3.798, 2.582, 12.86], [0.302, 4.142, 15.657], [9.639, 2.603, 15.184], [3.204, 9.914, 15.762], [3.408, 0.702, 14.543], [6.783, 9.711, 15.326], [8.061, 2.318, 13.401], [1.684, 0.252, 16.504], [8.677, 9.143, 19.887], [7.346, 6.032, 15.071], [3.355, 9.425, 17.967], [8.935, 5.463, 16.001], [1.81, 5.537, 16.1], [10.462, 9.422, 18.198], [0.153, 4.044, 17.634], [1.803, 5.425, 18.291]]}, "structure_after_r2SCAN": {"cell_angstrom": [10.5, 10.5, 29.0], "elements": "O Si Si Si O O O Si O O O Si Si O Si O Si Si Si O Si O O Si O O O Si Si O O O O O Si O O Si O O Si O O O O Si O O Si O O O O Si O Si O O O Si Si O O Si O O O O O O O O O O O O O O O Hf O O O Hf O O O Hf O O Hf O Hf O O O O Hf O O O Hf O O Hf O O Hf Hf Hf O O O Hf O Hf O O O O O Hf Hf Hf Hf O O O Hf Hf O O Hf O O O Hf Hf Hf O Hf O O O O O Zr O O Zr O O O Zr O Ti O Zr Zr O O Ti O O O O O Zr", "tags": "001111000001101110010001101001100011101001111100110101001111100011011110122121111112121212212111211222211221211221212212121221111222122211212221111111111111111111111111", "positions_angstrom": [[3.377, 3.662, 5.944], [4.443, 4.417, 6.928], [7.395, 6.822, 8.946], [1.6, 2.15, 11.099], [1.916, 2.574, 14.732], [8.875, 4.438, 12.104], [4.053, 10.207, 8.392], [3.452, 9.07, 7.39], [10.32, 10.194, 5.757], [0.429, 7.787, 7.041], [9.6, 4.135, 7.255], [5.819, 8.725, 11.913], [5.028, 10.509, 9.666], [0.727, 4.237, 5.3], [5.071, 2.375, 11.64], [4.802, 9.556, 10.958], [0.636, 7.724, 11.352], [1.226, 7.245, 8.389], [0.24, 4.218, 8.374], [3.545, 5.633, 13.263], [5.361, 7.169, 6.872], [0.87, 9.965, 8.212], [9.397, 2.346, 5.267], [8.471, 6.014, 11.833], [0.757, 1.494, 9.886], [4.699, 8.564, 6.485], [6.392, 1.925, 12.391], [9.644, 3.925, 5.668], [10.428, 0.563, 8.887], [2.111, 7.358, 11.932], [9.143, 10.432, 9.642], [4.219, 6.012, 6.805], [7.773, 5.666, 7.9], [6.551, 6.678, 5.88], [0.658, 10.391, 12.735], [5.16, 3.835, 10.921], [9.964, 3.966, 9.729], [0.819, 9.331, 6.712], [4.744, 1.45, 10.324], [2.749, 7.837, 8.227], [1.814, 3.294, 6.147], [8.262, 8.187, 8.853], [1.796, 0.869, 12.076], [7.192, 9.23, 17.737], [7.578, 6.296, 13.147], [3.53, 6.522, 11.894], [6.019, 4.172, 6.535], [0.948, 5.666, 8.485], [7.83, 9.504, 9.712], [6.563, 10.346, 9.14], [9.992, 1.498, 7.634], [9.92, 6.759, 11.858], [1.41, 1.772, 5.736], [3.844, 4.174, 10.028], [2.364, 9.515, 6.261], [7.235, 5.285, 6.39], [6.188, 9.19, 13.423], [2.674, 3.11, 10.403], [0.62, 7.772, 9.764], [9.703, 3.381, 11.175], [3.439, 2.127, 14.253], [4.112, 3.984, 8.452], [5.928, 7.349, 8.4], [10.37, 1.303, 6.053], [7.638, 6.19, 10.444], [0.637, 3.195, 11.926], [1.483, 3.366, 7.745], [8.818, 2.086, 11.336], [7.287, 8.867, 11.14], [7.337, 3.721, 14.47], [3.424, 5.667, 10.506], [8.346, 4.826, 5.274], [8.975, 3.686, 19.228], [3.709, 5.024, 21.595], [10.707, -0.227, 21.592], [8.902, 1.155, 19.649], [7.207, 7.552, 21.404], [5.304, 10.059, 16.052], [3.762, 6.482, 17.608], [3.703, 7.762, 19.267], [5.418, 6.392, 19.69], [1.834, 1.193, 19.76], [4.953, 7.328, 11.962], [10.708, 3.55, 22.98], [1.998, 8.871, 19.661], [8.956, 2.257, 23.352], [3.735, 1.17, 17.985], [1.958, 0.887, 21.874], [7.272, 6.364, 17.856], [5.457, 7.509, 23.36], [3.709, 3.549, 22.977], [1.884, 3.664, 19.398], [5.46, 0.886, 21.874], [10.717, 6.36, 17.87], [2.052, 6.37, 19.698], [3.786, 3.995, 17.757], [3.706, 2.298, 21.391], [8.984, 10.268, 18.055], [5.562, 1.171, 19.759], [1.962, 4.697, 23.411], [3.708, -0.229, 21.588], [8.958, 6.142, 21.891], [1.957, 2.256, 23.345], [10.618, 1.197, 17.646], [5.482, 5.197, 17.991], [8.958, 9.953, 23.408], [10.709, 5.026, 21.599], [7.189, 2.536, 19.223], [10.707, 8.806, 22.987], [1.957, -0.148, 18.246], [3.539, 7.999, 14.976], [5.458, 2.255, 23.346], [10.7, 2.302, 21.393], [8.992, 5.247, 17.909], [5.458, 4.696, 23.41], [10.712, 7.758, 19.332], [10.699, 7.553, 21.405], [8.955, 7.51, 23.366], [9.042, 10.113, 15.967], [7.207, 2.3, 21.392], [5.652, 5.528, 15.764], [8.957, 0.89, 21.877], [6.448, 2.602, 15.818], [5.46, 6.138, 21.888], [7.209, 3.549, 22.979], [1.189, 9.808, 14.135], [5.429, 8.901, 19.54], [4.57, 2.732, 15.271], [5.388, -0.141, 18.13], [3.708, 8.805, 22.983], [7.21, 5.025, 21.596], [1.959, 9.952, 23.405], [10.685, 2.516, 19.196], [5.457, 9.952, 23.406], [1.955, 7.51, 23.358], [8.96, 4.698, 23.412], [7.212, 7.79, 19.298], [3.742, 2.632, 19.293], [7.208, 8.804, 22.986], [6.968, 1.308, 17.576], [1.958, 6.139, 21.888], [7.209, -0.228, 21.592], [3.706, 7.55, 21.403], [8.968, 6.382, 19.732], [7.528, 7.569, 15.399], [0.224, 9.225, 11.748], [3.757, 6.084, 15.163], [7.248, 1.093, 14.767], [9.849, 0.694, 13.335], [10.673, 0.634, 15.352], [7.076, 3.842, 17.428], [5.549, 3.718, 19.484], [3.841, 2.537, 12.727], [0.392, 4.017, 15.373], [9.724, 2.495, 15.047], [3.471, 9.739, 15.474], [3.644, 0.506, 14.239], [7.058, 9.52, 15.196], [8.159, 2.184, 13.255], [1.995, 0.067, 16.254], [8.929, 8.884, 19.561], [7.466, 5.859, 14.928], [3.621, 9.175, 17.72], [9.141, 5.274, 15.744], [2.016, 5.277, 15.837], [10.736, 9.201, 17.909], [0.324, 3.85, 17.371], [2.034, 5.165, 17.988]]}, "run_times": ["melt and quench of 2 cells with the learned potential PET-MAD, 64 runs (168 atoms): 2,771 to 4,837 s each on 4 vCPUs (AMD EPYC, Intel Xeon).", "r²SCAN relaxation, 128 runs (168 atoms): 106 to 725 s each on 16 vCPUs (AMD EPYC, Intel Xeon).", "HSE06 single point, 4 runs (168 atoms): 511 to 561 s each on 16 vCPUs (AMD EPYC)."]}